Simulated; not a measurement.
{"formula": "La5Ru19P12", "space_group": "P-62m", "property": "surface energy and work function", "of": {"face": "(1 1 -2 0)", "terminations": ["2 P, with 2 Ru at 1.02 Å beneath it as cut", "La, with 2 Ru at 0.51 Å and 2 P at 1.11 Å beneath it as cut"]}, "method": {"name": "r²SCAN on a slab", "program": "dft", "known_error": "In our r²SCAN tests, work functions were 0.2 eV too low on average and up to 0.7 (37 faces of 16 crystals), and five elements' mean surface energies within 21% of measurement; compounds' are untested."}, "notes": ["The surface stress is rough: in our test on one face of a metal, it went from 0.8 to 1.9 N/m with the mesh and the thickness.", "The cut isn't flat, but goes round some atoms.", "The cut breaks 18.2 Ru–P (2.27 to 2.83 Å), 15.9 Ru–Ru (2.84 to 2.85 Å), 13.6 La–Ru (3.14 to 3.40 Å) and 6.8 La–P (3.03 to 3.17 Å) bonds per nm², for the two new faces together.", "The slab's two sides differ, so its energy and stress are their means, and any pair of numbers is in the order of the terminations.", "The slab is bare and stoichiometric. A learned potential (PET-OMat) chose its cut and starting positions, from which r²SCAN relaxed it, with its middle held. A reconstruction may have been missed, and no other thickness was tried."], "values": {"mean_surface_energy_J_per_m2": 1.92, "work_function_eV": [4.92, 3.21], "mean_tensile_surface_stress_averaged_over_directions_N_per_m": 1.4, "outer_atoms_move_out_from_slab_middle_A": [{"P": -0.16}, {"La": -0.1}]}, "structure": {"cell": {"a": 12.625, "c": 4.026}, "sites": [["La", "2c", "1/3", "2/3", 0], ["La", "3g", 0.1832, 0, 0.5], ["Ru", "1a", 0, 0, 0], ["Ru", "3f", 0.5554, 0, 0], ["Ru", "3g", 0.7138, 0, 0.5], ["Ru", "6j", 0.1848, 0.8057, 0], ["Ru", "6k", 0.1237, 0.4919, 0.5], ["P", "3f", 0.3774, 0, 0], ["P", "3f", 0.81, 0, 0], ["P", "6k", 0.1708, 0.6965, 0.5]], "relaxed_in": "r²SCAN", "starting_structure": "a calculated one from the Materials Project", "slab": {"atoms": 72, "thickness_A": 12.6, "surface_cell": {"a": 4.03, "b": 21.87, "gamma": 90.0}}}, "ground_state": {"method": "r²SCAN", "program": "dft", "energy_above_hull_meV_per_atom": 4, "magnetic_order": "none"}, "notes_on_the_results": {"notes": ["Another cut of this face gives 1.9 J/m², as the mean of its two sides."]}, "run_times": {"this_property": ["The learned potential PET-OMat, first guess at the structure, which DFT may not use (36 atoms): 17 s on 4 vCPUs (Intel Xeon).", "The learned potential PET-OMat, screening and relaxations of candidate slabs, 4 runs: from 73 s (at most 112 atoms, 1 face) to 4.2 min (at most 112 atoms, 6 faces) on 16 vCPUs (AMD EPYC), summing to 9.6 min.", "r²SCAN relaxation in a fixed cell (36 atoms, 27 k-points, cell with vacuum, 7 steps): 49 s on 16 vCPUs (AMD EPYC).", "r²SCAN single point, 10 runs: from 76 s (36 atoms, 70 k-points, cell with vacuum) to 11 min (108 atoms, 28 k-points, cell with vacuum) on 16 vCPUs (Intel Xeon), summing to 45 min.", "r²SCAN relaxation in a fixed cell, 5 runs (cell with vacuum): from 3.0 min (72 atoms, 18 k-points, 7 steps) to 29 min (108 atoms, 18 k-points, 8 steps) on 16 vCPUs (Intel Xeon), summing to 65 min.", "Together these used 32 vCPU-hours.", "These runs were for 6 cuts of its faces together."]}}